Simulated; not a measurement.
{"formula": "C4H13NO6P2Zn", "space_group": "P-1", "property": "electric field gradients and quadrupole couplings", "method": {"name": "r²SCAN+rVV10", "program": "dft", "known_error": "In our tests on 74 crystals, 83 quadrupole couplings of various elements lay typically 10% from the measured ones, and within 25% four times in five, though small ones can be far off."}, "notes": ["The gradients are for atoms at rest. Vzz is the tensor's principal value of largest size. A coupling is the size of eQVzz/h, for the isotope's tabulated quadrupole moment Q (Stone, IAEA, INDC(NDS)-0833, 2021). A site's number counts its element's sites in the structure's order.", "Our tests had no ²H, and no ¹⁴N in a molecule. Where water or a CH₃, NH₃ or NH₄ group turns, a measured coupling is an average, and can be far smaller.", "The remaining notes are on the crystal's structure and ground state.", "The gap in r²SCAN+rVV10 is typically 20 to 30% too narrow, by our tests."], "caution": "Some of these results are doubtful; see the notes after them.", "structure": {"cell": {"a": 4.802, "b": 9.891, "c": 10.291, "alpha": 94.08, "beta": 97.98, "gamma": 90.57}, "sites": [["N", "2i", 0.1504, 0.0557, 0.1905], ["H", "2i", 0.0593, 0.4176, 0.3471], ["H", "2i", -0.0084, 0.0608, 0.2485], ["H", "2i", 0.0974, 0.6247, 0.2287], ["H", "2i", 0.066, 0.4841, 0.9037], ["H", "2i", 0.1059, 0.1194, 0.114], ["H", "2i", 0.1583, 0.9579, 0.1508], ["H", "2i", 0.1839, 0.6761, 0.7683], ["H", "2i", 0.2618, 0.579, 0.4858], ["H", "2i", 0.3118, 0.3953, 0.6527], ["H", "2i", 0.3384, 0.0826, 0.2482], ["H", "2i", 0.32, 0.7267, 0.0068], ["H", "2i", 0.4676, 0.3408, 0.4013], ["H", "2i", 0.5032, 0.4904, 0.7888], ["Zn", "2i", 0.3504, 0.1116, 0.6288], ["C", "2i", 0.1068, 0.4073, 0.827], ["C", "2i", 0.1658, 0.5988, 0.6859], ["C", "2i", 0.292, 0.4681, 0.7362], ["C", "2i", 0.3041, 0.6498, 0.5732], ["P", "2i", 0.1809, 0.8135, 0.5288], ["P", "2i", 0.2347, 0.2608, 0.9079], ["O", "2i", 0.001, 0.2097, 0.9785], ["O", "2i", 0.1406, 0.1914, 0.4827], ["O", "2i", 0.2666, 0.8484, 0.3973], ["O", "2i", 0.3039, 0.9155, 0.6441], ["O", "2i", 0.3391, 0.1554, 0.8126], ["O", "2i", 0.5044, 0.6924, 0.986]], "relaxed_in": "r²SCAN+rVV10", "starting_structure": "a measured one from the Crystallography Open Database"}, "values": {"sites": {"N": {"Vzz_1e21_V_per_m2": -0.81, "asymmetry": 0.6, "Vzz_axis": "towards a neighbouring H", "isotope": "14N", "quadrupole_coupling_size_MHz": 0.402, "highest_NQR_line_MHz": 0.362}, "H1": {"Vzz_1e21_V_per_m2": 2.76, "asymmetry": 0.02, "isotope": "2H", "quadrupole_coupling_size_MHz": 0.191, "highest_NQR_line_MHz": 0.144}, "H2": {"Vzz_1e21_V_per_m2": 2.81, "asymmetry": 0.01, "isotope": "2H", "quadrupole_coupling_size_MHz": 0.195, "highest_NQR_line_MHz": 0.146}, "H3": {"Vzz_1e21_V_per_m2": 2.7, "asymmetry": 0.04, "isotope": "2H", "quadrupole_coupling_size_MHz": 0.186, "highest_NQR_line_MHz": 0.141}, "H4": {"Vzz_1e21_V_per_m2": 2.76, "asymmetry": 0.04, "isotope": "2H", "quadrupole_coupling_size_MHz": 0.19, "highest_NQR_line_MHz": 0.145}, "H5": {"Vzz_1e21_V_per_m2": 2.33, "asymmetry": 0.01, "isotope": "2H", "quadrupole_coupling_size_MHz": 0.161, "highest_NQR_line_MHz": 0.121}, "H6": {"Vzz_1e21_V_per_m2": 3.04, "asymmetry": 0.01, "isotope": "2H", "quadrupole_coupling_size_MHz": 0.21, "highest_NQR_line_MHz": 0.158}, "H7": {"Vzz_1e21_V_per_m2": 2.72, "asymmetry": 0.04, "isotope": "2H", "quadrupole_coupling_size_MHz": 0.188, "highest_NQR_line_MHz": 0.143}, "H8": {"Vzz_1e21_V_per_m2": 2.78, "asymmetry": 0.02, "isotope": "2H", "quadrupole_coupling_size_MHz": 0.192, "highest_NQR_line_MHz": 0.145}, "H9": {"Vzz_1e21_V_per_m2": 2.68, "asymmetry": 0.04, "isotope": "2H", "quadrupole_coupling_size_MHz": 0.185, "highest_NQR_line_MHz": 0.14}, "H10": {"Vzz_1e21_V_per_m2": 2.82, "asymmetry": 0.02, "isotope": "2H", "quadrupole_coupling_size_MHz": 0.195, "highest_NQR_line_MHz": 0.147}, "H11": {"Vzz_1e21_V_per_m2": 2.87, "asymmetry": 0.09, "isotope": "2H", "quadrupole_coupling_size_MHz": 0.198, "highest_NQR_line_MHz": 0.154}, "H12": {"Vzz_1e21_V_per_m2": 2.74, "asymmetry": 0.01, "isotope": "2H", "quadrupole_coupling_size_MHz": 0.189, "highest_NQR_line_MHz": 0.142}, "H13": {"Vzz_1e21_V_per_m2": 2.74, "asymmetry": 0.03, "isotope": "2H", "quadrupole_coupling_size_MHz": 0.189, "highest_NQR_line_MHz": 0.143}, "Zn": {"Vzz_1e21_V_per_m2": -3.57, "asymmetry": 0.8, "isotope": "67Zn", "quadrupole_coupling_size_MHz": 10.5, "highest_NQR_line_MHz": 2.88}, "C1": {"Vzz_1e21_V_per_m2": 0.28, "asymmetry": 0.72}, "C2": {"Vzz_1e21_V_per_m2": -0.78, "asymmetry": 0.94}, "C3": {"Vzz_1e21_V_per_m2": 0.81, "asymmetry": 0.97}, "C4": {"Vzz_1e21_V_per_m2": 0.37, "asymmetry": 0.96}, "P1": {"Vzz_1e21_V_per_m2": -2.58, "asymmetry": 0.37}, "P2": {"Vzz_1e21_V_per_m2": 4.18, "asymmetry": 0.44}, "O1": {"Vzz_1e21_V_per_m2": 7.67, "asymmetry": 0.1, "isotope": "17O", "quadrupole_coupling_size_MHz": 4.74, "highest_NQR_line_MHz": 1.42}, "O2": {"Vzz_1e21_V_per_m2": 8.02, "asymmetry": 0.53, "isotope": "17O", "quadrupole_coupling_size_MHz": 4.97, "highest_NQR_line_MHz": 1.42}, "O3": {"Vzz_1e21_V_per_m2": 8.2, "asymmetry": 0.36, "isotope": "17O", "quadrupole_coupling_size_MHz": 5.07, "highest_NQR_line_MHz": 1.48}, "O4": {"Vzz_1e21_V_per_m2": 8.03, "asymmetry": 0.44, "isotope": "17O", "quadrupole_coupling_size_MHz": 4.97, "highest_NQR_line_MHz": 1.44}, "O5": {"Vzz_1e21_V_per_m2": 9.2, "asymmetry": 0.31, "isotope": "17O", "quadrupole_coupling_size_MHz": 5.7, "highest_NQR_line_MHz": 1.68}, "O6": {"Vzz_1e21_V_per_m2": 12.0, "asymmetry": 0.63, "isotope": "17O", "quadrupole_coupling_size_MHz": 7.43, "highest_NQR_line_MHz": 2.09}}}, "ground_state": {"method": "r²SCAN+rVV10", "program": "dft", "energy_above_hull_meV_per_atom": 24, "magnetic_order": "none"}, "notes_on_the_results": {"notes": ["By Löwdin's projections, N's p orbital along the axis of Vzz holds 1.43 electrons, and the two across it 1.40 each on average. These counts move charge from anions to cations, so they compare only between sites with like neighbours, and to about 0.03 electron. In our tests an imbalance of under 0.2 electron followed the gradient poorly.", "Where the asymmetry is near 1, Vzz's sign and axis say little."]}, "run_times": {"this_property": ["r²SCAN+rVV10 single point with electric field gradients (54 atoms, 84 k-points): 25 s on 16 vCPUs (AMD EPYC).", "r²SCAN+rVV10 single point (54 atoms, 84 k-points): 39 s on 16 vCPUs (AMD EPYC).", "Together these used 17 vCPU-minutes."]}}